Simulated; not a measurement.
{"formula": "SiC", "crystal": "3C-SiC", "space_group": "F-43m", "property": "how much a point defect lowers the lattice thermal conductivity", "of": {"defect": "In on C's site", "site": "4c (0.25, 0.25, 0.25)", "charge": 2, "unpaired_electrons": 3, "guest's_distance_from_that_site_in_r²SCAN_Å": 0.0, "masses_amu": {"In": 114.8, "C": 12.0}, "1e20_per_cm3_as_percent_of_the_atoms": 0.1}, "series": ["Defects on C's site in 3C-SiC, at a charge of +2, as scatterers of heat", "In on C's site in 3C-SiC, at each charge, as a scatterer of heat", "In on C's site in different crystals, at a charge of +2, as a scatterer of heat"], "method": {"programs": "VASP 6.6.1 for the forces, phono3py 4.13 for three-phonon scattering and the Boltzmann equation, FourPhonon 1.3 for four-phonon scattering, and our own scripts for the sum over the three lowest branches, isotope scattering (by Tamura's formula), relaxations, force constants and T-matrix", "steps": ["The defect's spin and starting structure were taken from a separate search of ours in VASP, among several structures. By that search's energies in r²SCAN, set against HSE06's band edges, this is its stable charge for Fermi levels from 0.56 to 1.32 eV above the valence-band top, in a gap of 2.23 eV.", "It was relaxed in r²SCAN in supercells of 64 and 216 sites, and from r²SCAN's structure in HSE06 and in PBEsol in 64, each at that method's own lattice constants, in a uniform background charge, with its spin held. Since one k-point can distort a defect in the small supercell, r²SCAN relaxed it there with 4 symmetric ones, and the force that one alone then leaves was taken out of the other two methods' relaxations. Its distances and stretching constants are given for the large supercell in r²SCAN, and for the small one in the other two. ", "In each of those, force constants were calculated for the guest and its first neighbours, and for any far-moved or spin-bearing atoms and their neighbours, by moves of ±0.02 Å, with symmetry used for equivalent atoms. HSE06 and PBEsol take the change from the small supercell to the large one from r²SCAN. Further out, to about 8 Å, the change in the force constants comes from the defect's strain and the pure crystal's third-order constants.", "Each phonon's rate of scattering is the T-matrix's, which holds to all orders for one defect in an endless crystal (after Mingo and others, 2010). It's averaged over the defect's orientations, multiplied by the concentration, and added to the phonon's other rates. A rate that is given for a frequency is a weighted mean over the phonons within about 12% of it, each scaled to it as the fourth power (or within about 20% and as the square, for the pure crystal's). So near a sharp resonance it can be far from the rate at that very frequency. Mass and bonds interfere, so their separate parts don't add up to the whole. A resonance here is a frequency at which one scattering channel's phase shift rises through an odd multiple of π/2, where that channel scatters as strongly as it can. It may be sharp or very broad, and is counted only if the shift goes on by at least 0.1π before it falls back. The shifts are found with the crystal's spectrum smoothed over about 0.2% of its highest frequency, so a resonance that needs a sharper feature of that spectrum, such as a flat band's edge, isn't counted. In 200 tests on coarser grids of frequencies and wavevectors, 96% gave the same result within 3%. In the others the lowest resonance moved by up to 60%, or was found on only one grid.", "The pure crystal was relaxed in each method, at 0 K and with no thermal expansion. HSE06's was relaxed in r²SCAN with the hybrid's change in the forces and stress added, as found in a supercell of 64 atoms.", "Its harmonic force constants come from moving each atom by ±0.02 Å, in r²SCAN in a supercell of 216 atoms. HSE06's and PBEsol's are those, plus the method's own difference from r²SCAN in 64 atoms. Each supercell has one k-point, away from Γ, and a cutoff of 420 eV. The dipoles' long-range part has VASP's Born charges in PBEsol, and the electronic permittivity in r²SCAN from our DFT code. It's multiplied by 1.02 in HSE06 and 0.92 in PBEsol, as fitted to their distant force constants.", "Its third- and fourth-order constants were fitted to the forces in small, randomly shaken supercells, in r²SCAN and in PBEsol. HSE06 has no fit of its own. It takes r²SCAN's, with the third order multiplied by 1.02, the ratio of the two methods' cubic forces in one shaken supercell.", "The conductivity is the lattice's alone, with three-phonon, four-phonon and natural isotope scattering, and is a mean over directions unless one is named. Relaxation times were summed over a mesh of 29,791 wavevectors, except in the three lowest branches, which our own script summed over 6,000 distinct ones that crowd towards Γ. There the three- and four-phonon rates are interpolated, with the three-phonon ones near Γ calculated on meshes two and four times as fine. For longer waves than were calculated, both are taken to fall as the square of the frequency. What the full solution of the Boltzmann equation adds to the relaxation times' result was taken from a mesh of 9,261 wavevectors, and the tunnelling between branches was added."], "known_error": "This method missed our pass mark against measurements at 300 K. For 11 impurities that give few free carriers, r²SCAN's added thermal resistivity is typically off by a factor of 1.6, either way, where the mark was 1.5. The worst three are off by 2.5 to 3, and the conductivity itself typically by 22%. Of 21 pairs of their samples that differ clearly, 15 are in the right order. A twelfth impurity gave no result. It's much worse for dopants that give free carriers. For five in Si, 3C-SiC and GaN, the measured added resistivity is typically four times r²SCAN's, and can be far more, probably because the carriers' own scattering is left out. So these values aren't those of a crystal with that many free carriers. The change in the force constants is cut off beyond the nearest atoms, in every method alike. Against r²SCAN's own forces for a frozen sound wave, on ten dopants, that put the bonds' part of the scattering off by about 10% in the middle of the acoustic band, and by a typical factor of 1.5 (2.7 at worst) at the lowest frequencies tested, either way. Against published calculations of 12 defects, r²SCAN's added resistivity is within 40% for nine. For three shallow dopants it's about two to four times smaller than theirs, which we haven't explained."}, "results": {"r²SCAN": {"mean_conductivity_at_300_K_without_free_carriers_W_per_m_K": {"pure": 477, "1e17 per cm³": 474, "1e18 per cm³": 457, "1e19 per cm³": 364, "1e20 per cm³": 160, "1e21 per cm³": 39.6}, "defects_per_cm3_that_lower_it_by": {"a tenth": 2.9e+18, "half": 4.2e+19}, "with_1e20_defects_per_cm3": {"fall_at_300_K_percent": 66, "added_thermal_resistivity_at_300_K_m_K_per_kW": 4.1, "conductivity_at_300_K_with_part_of_the_scattering_W_per_m_K": {"the change of mass alone": 175, "the change of the bonds alone": 230}, "other_conductivities_W_per_m_K": {"at 200 K": {"pure": 921, "with_defects": 200}, "at 400 K": {"pure": 317, "with_defects": 135}, "at 600 K": {"pure": 190, "with_defects": 103}, "with boundaries that limit free paths to 20 nm, at 300 K": {"pure": 37.9, "with_defects": 28.2}, "with boundaries that limit free paths to 100 nm, at 300 K": {"pure": 115, "with_defects": 60.3}, "with boundaries that limit free paths to 1000 nm, at 300 K": {"pure": 282, "with_defects": 97.5}}, "below_which_half_of_the_heat_is_carried_by_relaxation_times_at_300_K": {"frequency_THz": {"pure": 5.7}, "free_path_nm": {"pure": 470}}, "mean_scattering_rates_of_phonons_at_300_K_per_ns": {"2 THz": {"by_the_defects": 3.3, "by_their_mass_alone": 1.1, "by_their_bonds_alone": 0.24, "in_the_pure_crystal": 1.9}, "3 THz": {"by_the_defects": 870, "by_their_mass_alone": 9.2, "by_their_bonds_alone": 1.3, "in_the_pure_crystal": 9.2}, "4 THz": {"by_the_defects": 45, "by_their_mass_alone": 68, "by_their_bonds_alone": 5.9, "in_the_pure_crystal": 8.1}, "6 THz": {"by_the_defects": 44, "by_their_mass_alone": 320, "by_their_bonds_alone": 270, "in_the_pure_crystal": 25}, "8 THz": {"by_the_defects": 150, "by_their_mass_alone": 84, "by_their_bonds_alone": 160, "in_the_pure_crystal": 28}, "12 THz": {"by_the_defects": 140, "by_their_mass_alone": 73, "by_their_bonds_alone": 120, "in_the_pure_crystal": 100}}}, "lowest_resonance": {"frequency_THz": 3.0}, "the_guest's_neighbours": [{"to": "4 Si", "distance_Å": 2.35, "stretching_constant_eV_per_Å2": 12.3}], "C's_neighbours_in_the_pure_crystal": [{"to": "4 Si", "distance_Å": 1.89, "stretching_constant_eV_per_Å2": 10.0}], "principal_stiffnesses_against_moving_that_atom_alone_eV_per_Å2": {"In": [17.2, 17.2, 17.2], "C in the pure crystal": [25.4, 25.4, 25.4]}}, "HSE06": {"mean_conductivity_at_300_K_without_free_carriers_W_per_m_K": {"pure": 517, "1e17 per cm³": 514, "1e18 per cm³": 494, "1e19 per cm³": 390, "1e20 per cm³": 164, "1e21 per cm³": 39.9}, "defects_per_cm3_that_lower_it_by": {"a tenth": 2.8e+18, "half": 3.9e+19}, "with_1e20_defects_per_cm3": {"fall_at_300_K_percent": 68, "added_thermal_resistivity_at_300_K_m_K_per_kW": 4.2, "conductivity_at_300_K_with_part_of_the_scattering_W_per_m_K": {"the change of mass alone": 181, "the change of the bonds alone": 232}, "other_conductivities_W_per_m_K": {"at 200 K": {"pure": 986, "with_defects": 202}, "at 400 K": {"pure": 344, "with_defects": 140}, "at 600 K": {"pure": 207, "with_defects": 108}, "with boundaries that limit free paths to 20 nm, at 300 K": {"pure": 39.1, "with_defects": 28.8}, "with boundaries that limit free paths to 100 nm, at 300 K": {"pure": 121, "with_defects": 62.0}, "with boundaries that limit free paths to 1000 nm, at 300 K": {"pure": 305, "with_defects": 101}}, "below_which_half_of_the_heat_is_carried_by_relaxation_times_at_300_K": {"frequency_THz": {"pure": 5.8}, "free_path_nm": {"pure": 510}}, "mean_scattering_rates_of_phonons_at_300_K_per_ns": {"2 THz": {"by_the_defects": 3.9, "by_their_mass_alone": 1.1, "by_their_bonds_alone": 0.27, "in_the_pure_crystal": 1.9}, "3 THz": {"by_the_defects": 880, "by_their_mass_alone": 9.2, "by_their_bonds_alone": 1.5, "in_the_pure_crystal": 8.5}, "4 THz": {"by_the_defects": 35, "by_their_mass_alone": 68, "by_their_bonds_alone": 7.3, "in_the_pure_crystal": 7.4}, "6 THz": {"by_the_defects": 46, "by_their_mass_alone": 320, "by_their_bonds_alone": 220, "in_the_pure_crystal": 22}, "8 THz": {"by_the_defects": 160, "by_their_mass_alone": 85, "by_their_bonds_alone": 160, "in_the_pure_crystal": 28}, "12 THz": {"by_the_defects": 150, "by_their_mass_alone": 71, "by_their_bonds_alone": 130, "in_the_pure_crystal": 91}}}, "lowest_resonance": {"frequency_THz": 2.9}, "the_guest's_neighbours": [{"to": "4 Si", "distance_Å": 2.34, "stretching_constant_eV_per_Å2": 12.9}], "C's_neighbours_in_the_pure_crystal": [{"to": "4 Si", "distance_Å": 1.88, "stretching_constant_eV_per_Å2": 10.5}], "principal_stiffnesses_against_moving_that_atom_alone_eV_per_Å2": {"In": [16.9, 16.9, 16.9], "C in the pure crystal": [26.1, 26.1, 26.1]}}, "PBEsol": {"mean_conductivity_at_300_K_without_free_carriers_W_per_m_K": {"pure": 463, "1e17 per cm³": 460, "1e18 per cm³": 445, "1e19 per cm³": 357, "1e20 per cm³": 154, "1e21 per cm³": 37.5}, "defects_per_cm3_that_lower_it_by": {"a tenth": 3.2e+18, "half": 4.2e+19}, "with_1e20_defects_per_cm3": {"fall_at_300_K_percent": 67, "added_thermal_resistivity_at_300_K_m_K_per_kW": 4.4, "conductivity_at_300_K_with_part_of_the_scattering_W_per_m_K": {"the change of mass alone": 165, "the change of the bonds alone": 207}, "other_conductivities_W_per_m_K": {"at 200 K": {"pure": 892, "with_defects": 191}, "at 400 K": {"pure": 306, "with_defects": 129}, "at 600 K": {"pure": 182, "with_defects": 98.6}, "with boundaries that limit free paths to 20 nm, at 300 K": {"pure": 37.5, "with_defects": 27.8}, "with boundaries that limit free paths to 100 nm, at 300 K": {"pure": 113, "with_defects": 59.5}, "with boundaries that limit free paths to 1000 nm, at 300 K": {"pure": 279, "with_defects": 97.8}}, "below_which_half_of_the_heat_is_carried_by_relaxation_times_at_300_K": {"frequency_THz": {"pure": 5.5}, "free_path_nm": {"pure": 510}}, "mean_scattering_rates_of_phonons_at_300_K_per_ns": {"2 THz": {"by_the_defects": 6.9, "by_their_mass_alone": 1.4, "by_their_bonds_alone": 0.3, "in_the_pure_crystal": 2.6}, "3 THz": {"by_the_defects": 230, "by_their_mass_alone": 12, "by_their_bonds_alone": 1.8, "in_the_pure_crystal": 8.7}, "4 THz": {"by_the_defects": 24, "by_their_mass_alone": 99, "by_their_bonds_alone": 12, "in_the_pure_crystal": 7.2}, "6 THz": {"by_the_defects": 51, "by_their_mass_alone": 230, "by_their_bonds_alone": 86, "in_the_pure_crystal": 25}, "8 THz": {"by_the_defects": 160, "by_their_mass_alone": 76, "by_their_bonds_alone": 160, "in_the_pure_crystal": 32}, "12 THz": {"by_the_defects": 170, "by_their_mass_alone": 86, "by_their_bonds_alone": 140, "in_the_pure_crystal": 100}}}, "lowest_resonance": {"frequency_THz": 2.6}, "the_guest's_neighbours": [{"to": "4 Si", "distance_Å": 2.35, "stretching_constant_eV_per_Å2": 11.7}], "C's_neighbours_in_the_pure_crystal": [{"to": "4 Si", "distance_Å": 1.89, "stretching_constant_eV_per_Å2": 10.1}], "principal_stiffnesses_against_moving_that_atom_alone_eV_per_Å2": {"In": [15.5, 15.5, 15.5], "C in the pure crystal": [24.3, 24.3, 24.3]}}}, "agreement": "At 300 K, 1e20 of these defects per cm³ lower the mean conductivity by 66% in r²SCAN, 68% in HSE06 and 67% in PBEsol. So the methods agree closely on the added resistivity, whose largest value is 1.05 times the smallest. Beside that of the C that it replaces, the guest's mean stiffness is 32% lower in r²SCAN, 35% lower in HSE06 and 36% lower in PBEsol. In r²SCAN and HSE06 the change of mass alone scatters more than that of the bonds; in PBEsol the changes of mass and of the bonds scatter about equally. The lowest resonance is at 3.0 THz in r²SCAN, 2.9 THz in HSE06 and 2.6 THz in PBEsol.", "structure": {"host": {"cell_in_Å": {"r²SCAN": {"a": 4.354}, "HSE06": {"a": 4.344}, "PBEsol": {"a": 4.358}}, "sites_in_r²SCAN": [["Si", "4a", 0.0, 0.0, 0.0], ["C", "4c", 0.25, 0.25, 0.25]], "starting_structure": "a measured one from the Crystallography Open Database"}, "the_guest's_place_in_r²SCAN_as_fractions_of_the_cell": [0.25, 0.25, 0.25], "nearby_atoms_in_r²SCAN_in_Å_from_the_guest_with_x_along_a_and_y_in_the_plane_of_a_and_b": [["In", 0.0, 0.0, 0.0], ["Si", -1.36, -1.36, -1.36], ["Si", 1.36, 1.36, -1.36], ["Si", 1.36, -1.36, 1.36], ["Si", -1.36, 1.36, 1.36], ["C", 2.24, 2.24, 0.01], ["C", -0.01, 2.24, -2.24], ["C", 2.24, -0.01, -2.24], ["C", -2.24, -2.24, 0.01], ["C", -2.24, 0.01, -2.24], ["C", 2.24, 0.01, 2.24], ["C", -0.01, -2.24, 2.24], ["C", 2.24, -2.24, -0.01], ["C", 0.01, -2.24, -2.24], ["C", -2.24, 2.24, -0.01], ["C", -2.24, -0.01, 2.24], ["C", 0.01, 2.24, 2.24]]}, "notes": {"on all the methods": ["These values are for this defect alone, spread at random, with no clusters or precipitates. The higher concentrations may be far more than the crystal can dissolve.", "A charged defect comes with free carriers or with other defects that balance its charge, and their own scattering is left out, as is any heat that carriers conduct. For a shallow dopant, the free carriers can scatter more than the dopant does.", "The charge's pull on the ions is included only within the supercell. In 16 tests in r²SCAN, carrying it on to 11 Å by Coulomb's law typically raised the added resistivity by about 10% (from −4 to +21%), so it's probably a little low here, unless other charges screen that pull. The rates at the lowest frequencies typically rose by half, and at most nearly threefold, while some others fell. In 56 more tests it moved the lowest resonance by over 10% in about a tenth, and at most by a factor of two.", "Scattering by the defect's spin, or by its hopping between equivalent distortions, is left out.", "In r²SCAN the defect has less symmetry in the small supercell than in the large one. So where HSE06 and PBEsol split neighbours or stiffnesses that are alike in r²SCAN, that's probably their small supercell's doing.", "Spin–orbit coupling is left out.", "In r²SCAN, the added resistivity at 1e20 per cm³ changes by 7.3% without the finest mesh of wavevectors, by relaxation times.", "In the small supercell, one k-point leaves a force of up to 0.15 eV/Å in r²SCAN on the structure that was relaxed with several. So the defect feels its periodic images strongly there, and the other methods' differences from r²SCAN are less sure.", "The pure crystal's own force constants and scattering rates were calculated once beforehand, in 93 core-hours, which the runs below leave out.", "VASP prints its BRMIX warning once in a charged cell's first, rough run, since that starts from neutral atoms' density. That one is harmless."]}, "run_times": ["r²SCAN relaxation in VASP, 2 runs (64 to 216 atoms): 544 to 873 s each on 32 vCPUs (AMD EPYC, Intel Xeon).", "r²SCAN relaxation in VASP (64 atoms): 165 s on 16 vCPUs (AMD EPYC).", "r²SCAN force constants in VASP (64 atoms): 1,301 s on 16 vCPUs (AMD EPYC).", "the change in the force constants, and the supercell's stability, 4 runs: 1 to 2 s each on 4 vCPUs (AMD EPYC).", "r²SCAN force constants in VASP, 3 runs (216 atoms): 2,259 to 2,597 s each on 32 vCPUs (AMD EPYC).", "the T-matrix, and the Boltzmann equation in phono3py, 3 runs: 287 to 548 s each on 16 vCPUs (AMD EPYC, Intel Xeon).", "the scattering's phase shifts, for any resonances, 3 runs: 72 to 91 s each on 16 vCPUs (AMD EPYC, Intel Xeon).", "HSE06 relaxation in VASP (64 atoms): 574 s on 16 vCPUs (AMD EPYC).", "HSE06 single point, with the orbitals' phases, in VASP (64 atoms): 274 s on 16 vCPUs (Intel Xeon).", "HSE06 force constants in VASP, 2 runs (64 atoms): 1,278 to 1,355 s each on 16 vCPUs (AMD EPYC, Intel Xeon).", "PBEsol relaxation in VASP (64 atoms): 67 s on 16 vCPUs (AMD EPYC).", "PBEsol force constants in VASP (64 atoms): 479 s on 16 vCPUs (Intel Xeon)."]}